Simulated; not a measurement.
{"formula": "KTlCaBr6", "space_group": "P-31c", "property": "Bader charges", "method": {"name": "r²SCAN+rVV10, with Bader's analysis of the density", "program": "our DFT code", "known_error": "In our tests on over 100 crystals, our DFT code's and VASP's mean charges of an element differed by 0.01 e in the median, and by about 0.3 e at most, in perchlorates, where our DFT code's match a calculation with all the electrons."}, "notes": ["A Bader charge is not an oxidation state: in a salt it's usually smaller, and in an alloy it also counts how the atoms share the space.", "Our own script averages the atoms' charges, and gives any maximum of the density on a bond between two like atoms of a non-metal or metalloid to those atoms.", "The values leave out spin–orbit coupling.", "The remaining notes are on the crystal's structure and ground state.", "The gap of a halide in r²SCAN+rVV10 is typically 25 to 35% too narrow, by our tests."], "structure": {"cell": {"a": 7.284, "c": 13.709}, "sites": [["K", "2b", 0, 0, 0], ["Tl", "2c", "1/3", "2/3", 0.25], ["Ca", "2d", "2/3", "1/3", 0.25], ["Br", "12i", 0.0122, 0.3745, 0.1315]], "relaxed_in": "r²SCAN+rVV10", "starting_structure": "a calculated one from the Alexandria database"}, "values": {"mean_charges_e": {"K": 0.86, "Tl": 1.18, "Ca": 1.56, "Br": -0.6}, "mean_basin_volumes_Å3": {"K": 22.2, "Tl": 19.5, "Ca": 13.7, "Br": 42.1}}, "ground_state": {"method": "r²SCAN+rVV10", "program": "our DFT code", "energy_above_hull_meV_per_atom": 24, "magnetic_order": "none"}, "notes_on_the_results": {"notes": ["The basins leave out 2% of the cell, where the density is under 0.001 electrons per bohr³."]}, "run_times": {"this_property": ["Our DFT code, r²SCAN+rVV10 single point with Bader charges (18 atoms, 75 k-points): 19 s on 16 vCPUs (Intel Xeon)."]}}